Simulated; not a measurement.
{"formula": "FeNiPd4", "space_group": "Cmmm", "property": "electric field gradients and quadrupole couplings", "method": {"name": "r²SCAN", "program": "our DFT code", "known_error": "In our tests on 74 crystals, none a known magnet or with a U, 83 quadrupole couplings lay typically 10% from the measured ones, but small ones can be far off, and in four salts with nearly degenerate d orbitals Fe's Mössbauer splittings were mostly 1.6 to 3 times too large."}, "notes": ["The gradients are for atoms at rest. Vzz is the tensor's principal value of largest size. A coupling is the size of eQVzz/h, for the isotope's tabulated quadrupole moment Q (Stone, IAEA, INDC(NDS)-0833, 2021). A site's number counts its element's sites in the structure's order.", "The gradient at Ni is less sure than the known error says. In our repeats of gradients over 0.3 × 10²¹ V/m² that passed our other checks, our DFT code's and VASP's sizes differed by over a quarter at 17 of 48 sites of Ni and 12 of 44 of Ir, against 4% of all others.", "The gradients are those of the magnetic state, whose order, uneven filling of the orbitals or slight distortion can give a site a gradient or an asymmetry that the structure's symmetry forbids. Where it makes a site's atoms differ, the largest is given. An NQR line leaves out the hyperfine field of that order, which would split it.", "The remaining notes are on the crystal's structure and ground state.", "r²SCAN can give a metal moments that are too large, or that the real one lacks, and can choose the wrong order."], "caution": "Some of these results are doubtful; see the notes after them.", "values": {"sites": {"Fe": {"Vzz_1e21_V_per_m2": -1.69, "asymmetry": 0.17}, "Ni": {"Vzz_1e21_V_per_m2": -3.12, "asymmetry": 0.23, "Vzz_axis": "along a", "isotope": "61Ni", "quadrupole_coupling_size_MHz": 12.2, "highest_NQR_line_MHz": 6.17}, "Pd1": {"Vzz_1e21_V_per_m2": 2.19, "asymmetry": 0.22, "isotope": "105Pd", "quadrupole_coupling_size_MHz": 35.0, "highest_NQR_line_MHz": 10.4}, "Pd2": {"Vzz_1e21_V_per_m2": 1.5, "asymmetry": 0.74, "isotope": "105Pd", "quadrupole_coupling_size_MHz": 24.0, "highest_NQR_line_MHz": 6.63}}}, "structure": {"cell": {"a": 3.888, "b": 10.988, "c": 3.889}, "sites": [["Fe", "2a", 0, 0, 0], ["Ni", "2c", 0.5, 0, 0.5], ["Pd", "4i", 0, 0.344, 0], ["Pd", "4j", 0, 0.1576, 0.5]], "relaxed_in": "r²SCAN", "starting_structure": "a guess, made by putting other elements into another crystal's structure, and relaxing or resizing it with learned potentials"}, "ground_state": {"method": "r²SCAN", "program": "our DFT code", "energy_above_hull_meV_per_atom": 0, "magnetic_order": "ferromagnetic"}, "notes_on_the_results": {"notes": ["By Löwdin's projections, Ni's d orbitals hold 8.74 electrons, and dxy + dx²−y² − (dxz + dyz)/2 − dz² is −0.12, with z along the axis of Vzz. These counts move charge from anions to cations, so they compare only between sites with like neighbours, and to about 0.03 electron. A positive imbalance makes Vzz more positive, but uneven p orbitals, which aren't counted, often outweigh it.", "The gradient at Pd1 and Pd2 is what is left of large parts that cancel. In our repeats of gradients over 0.3 × 10²¹ V/m² that passed our other checks, our DFT code's and VASP's sizes differed by over a quarter at 3 of 36 sites of Pd and 12 of 55 of Pt.", "At Fe, Pd1 and Pd2, a coarser mesh of k-points may change the gradient by up to a quarter, or by 0.04 × 10²¹ V/m² where it is small."]}, "run_times": {"this_property": ["Our DFT code, r²SCAN single point with electric field gradients, 2 runs (6 atoms, spin-polarised): 59 s (2,304 k-points) and 1.8 min (4,500 k-points) on 16 vCPUs (AMD EPYC).", "Our DFT code, r²SCAN single point (6 atoms, 972 k-points, spin-polarised): 1.8 min on 4 vCPUs (AMD EPYC).", "Together these used 51 vCPU-minutes."]}}